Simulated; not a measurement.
{"formula": "HfPd6Cu5", "space_group": "Cmmm", "property": "plasma frequency and Fermi velocity", "method": {"name": "r²SCAN", "program": "The DFT code and BoltzTraP2 26.3.1", "known_error": "In our tests on 28 metals, its plasma frequencies missed the measured ones by 13% in the median and were mostly too high, most of all in the magnets Fe and FeSn, at 1.7 and 2.6 times the measured."}, "notes": ["BoltzTraP2 interpolated the bands from 1428 irreducible k-points. The sums over the Fermi surface are at 300 K, without spin–orbit coupling. The plasma frequency is Drude's, unscreened. All electrons are taken to have one mean free path λ, which isn't calculated. Correlations that make electrons heavier are left out."], "structure": {"cell": {"a": 4.036, "b": 12.025, "c": 6.884}, "sites": [["Hf", "2a", 0, 0, 0], ["Pd", "4l", 0, 0.5, 0.2568], ["Pd", "8n", 0, 0.1684, 0.2562], ["Cu", "2d", 0, 0, 0.5], ["Cu", "4i", 0, 0.3288, 0], ["Cu", "4j", 0, 0.3357, 0.5]], "relaxed_in": "r²SCAN", "starting_structure": "a calculated one from the Alexandria database"}, "values": {"plasma_frequency_eV": 4.64, "rms_fermi_velocity_1e5_m_per_s": 5.96, "resistivity_times_mean_free_path_1e-16_ohm_m2": 14.7, "lowest_plasma_frequency_eV": 4.13, "highest_plasma_frequency_eV": 4.93, "resistivity_times_mean_free_path_along_best_axis_1e-16_ohm_m2": 13.3, "resistivity_times_mean_free_path_along_worst_axis_1e-16_ohm_m2": 18.0}, "ground_state": {"method": "r²SCAN", "program": "dft", "energy_above_hull_meV_per_atom": 30, "magnetic_order": "none"}, "notes_on_the_results": {"notes": ["The plasma frequency is 4.93 eV along a, 4.81 along c and 4.13 along b, with a root mean square of 4.64. On their own k-mesh, these sums have 0.32 states per eV and atom at the Fermi level.", "The resistivity times λ is 13.3 × 10⁻¹⁶ Ω m² along c, 13.6 along a and 18.0 along b, with a harmonic mean of 14.7."]}, "run_times": {"this_property": ["r²SCAN single point with band energies, 8 runs (12 atoms, 300 k-points): from 8 s (bands at 88 k-points) to 27 s (bands at 551 k-points) on 16 vCPUs, summing to 2.5 min.", "BoltzTraP2, band interpolation and Boltzmann transport, 4 runs (12 atoms, 6 bands): from 11 s (88 irreducible k-points) to 25 s (1,428 irreducible k-points) on 4 vCPUs (AMD EPYC), summing to 59 s.", "Together these used 45 vCPU-minutes."]}}